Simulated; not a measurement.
{"formula": "Cd(SH)2", "space_group": "P-1", "property": "relaxed structure and formation energy", "method": {"name": "r²SCAN+rVV10", "program": "dft", "known_error": "On molecular and organic crystals with hydrogen in our tests, none with a Hubbard U, it put 14 formation energies 0.1 eV per atom below their measured enthalpies, and made volumes 5% too small, on average. Its competing phases and elements may have used any of our builds. Put on one zero, their energies agreed within 0.13 meV per atom in nine of ten, but about one magnetic run in fifty ended in another state."}, "notes": ["The hull is built from a list of measured and predicted phases of these elements, in the same method. Most of those were relaxed by a learned potential and then loosely by DFT, which in a few left the potential's cell as it was.", "The formation energy leaves out zero-point energy, which matters with so much hydrogen.", "A label such as H1 counts that element's sites, in the structure's order.", "The formation energy is relative to hcp Cd, H₂ molecules and orthorhombic S₈.", "Our list of phases has no other structure of this formula, so none was compared.", "The gap in r²SCAN+rVV10 is typically 20 to 30% too narrow, by our tests."], "structure": {"cell": {"a": 4.063, "b": 6.54, "c": 7.158, "alpha": 92.75, "beta": 92.88, "gamma": 104.63}, "sites": [["Cd", "2i", 0.0552, 0.1307, 0.2223], ["H", "2i", 0.1908, 0.703, 0.1426], ["H", "2i", 0.3049, 0.5551, 0.652], ["S", "2i", 0.1214, 0.2642, 0.8874], ["S", "2i", 0.3786, 0.7517, 0.5875]], "relaxed_in": "r²SCAN+rVV10", "before_relaxation": {"source": "a calculated one from the Alexandria database", "space_group": "P-1", "cell": {"a": 4.166, "b": 7.011, "c": 7.724, "alpha": 90.41, "beta": 92.48, "gamma": 102.85}, "sites": [["Cd", "2i", 0.0519, 0.1368, 0.1957], ["H", "2i", 0.2012, 0.7306, 0.1587], ["H", "2i", 0.3264, 0.5698, 0.6985], ["S", "2i", 0.106, 0.2398, 0.8708], ["S", "2i", 0.3926, 0.7543, 0.6357]]}}, "values": {"formation_energy_eV_per_atom": -0.391, "energy_above_hull_meV_per_atom": 28, "cohesive_energy_eV_per_atom": 2.82, "band_gap_eV": 2.78, "gap_is_direct": true, "least_direct_gap_eV": 2.78, "density_g_per_cm3": 3.23, "volume_Å3_per_atom": 18.34, "magnetic_order": "none", "dimensions_of_bonding": 1, "is_polar": false, "nearest_neighbours_Å": {"H–S": 1.35, "Cd–S": 2.53}, "neighbours": {"Cd": "4 S at 2.53 to 2.59 Å [CdS₄ tetrahedron, angles 95 to 117°]", "H1": "1 S at 1.35 Å, facing 1 S at 2.77 Å (S–H···S 160°)", "H2": "1 S at 1.35 Å, facing 1 S at 2.59 Å (S–H···S 158°)", "S1": "1 H at 1.35 Å and 2 Cd at 2.57 and 2.59 Å (Cd–S–Cd 85°)", "S2": "1 H at 1.35 Å and 2 Cd at 2.53 and 2.54 Å (Cd–S–Cd 107°)"}, "shortest_distances_of_other_pairs_Å": {"Cd–Cd": 3.49}, "lowest_mixture_of_other_formulas": [{"formula": "H2S", "space_group": "Pbcm", "share_of_atoms": 0.6, "formation_energy_eV_per_atom": -0.175, "structure_is_from": "the Materials Project"}, {"formula": "CdS", "space_group": "P6_3mc", "share_of_atoms": 0.4, "formation_energy_eV_per_atom": -0.786, "structure_is_from": "the Materials Project"}], "energy_above_that_mixture_meV_per_atom": 28}, "notes_on_the_results": {"notes": ["DFT reaches this structure both by itself and after a learned potential has taken the relaxation's first steps. No distortion of lower symmetry was looked for, except any that an order of spins or orbitals brings, so the crystal may be unstable against one.", "Through its 4 S, Cd shares an edge with 1 Cd, and corners with 2 Cd (Cd–S–Cd 107°).", "The strongest bonds, judged by their lengths, form chains, and the shortest contact between those is H–S at 2.59 Å. Between atoms other than H it is S–S at 3.46 Å.", "No moments survive from a start with parallel spins.", "The band gap is direct, at Γ."]}, "run_times": {"relaxation_and_ground_state": ["The learned potential PET-MAD, first guess at the structure, which DFT may not use (10 atoms): 13 s on 4 vCPUs (AMD EPYC).", "r²SCAN+rVV10 single point (10 atoms, 48 k-points, spin-polarised): 14 s on 4 vCPUs (Intel Xeon).", "r²SCAN+rVV10 single point (10 atoms, 48 k-points, spin-polarised): 6 s on 16 vCPUs (Intel Xeon).", "r²SCAN+rVV10 relaxation, 5 runs (10 atoms): from 6 s (48 k-points, 2 steps) to 31 s (216 k-points, 2 steps) on 16 vCPUs, summing to 62 s.", "r²SCAN+rVV10 single point with band energies (10 atoms, 48 k-points, bands at 176 k-points): 9 s on 16 vCPUs (Intel Xeon).", "r²SCAN+rVV10 single point with band energies (10 atoms, 48 k-points, bands at 7 k-points): 6 s on 4 vCPUs (Intel Xeon).", "Together these used 23 vCPU-minutes."]}}